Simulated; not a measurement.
{"formula": "C11H6O4", "space_group": "P-1", "property": "effective masses", "method": {"name": "r²SCAN+rVV10 without spin–orbit coupling or phonons, as the bare bands' conductivity masses, averaged over each edge's carriers at 300 K", "program": "The DFT code and BoltzTraP2 26.3.1"}, "notes": ["A carrier's mass is the harmonic mean over directions.", "The distance to the next band is the least at one k-point, among the states within 0.1 eV of the edge.", "Coordinates of k are in the reciprocal axes of the conventional cell.", "The remaining notes are on the crystal's structure and ground state.", "In a crystal of molecules, the gap in r²SCAN+rVV10 was typically 35 to 45% narrower than by G₀W₀ in our tests."], "values": {"electron_mass_mₑ": 12, "electron_masses_by_direction_mₑ": {"at 11° from [01−1]": 6.5, "at 11° from the normal to the bc plane": 17, "at 3° from [011]": 29}, "electron_density_of_states_mass_mₑ": 11, "effective_density_of_conduction_states_at_300_K_per_cm3": 9.5e+20, "conduction_bottom_at": "near k = (0.36, 0.2, −0.27)", "distance_to_the_next_conduction_band_eV": 0.08, "hole_mass_mₑ": 5.0, "hole_masses_by_direction_mₑ": {"at 6° from b": 2.5, "at 7° from the normal to the ab plane": 6.6, "at 9° from the normal to the bc plane": 20}, "hole_density_of_states_mass_mₑ": 6.7, "effective_density_of_valence_states_at_300_K_per_cm3": 4.3e+20, "valence_top_at": "near k = (0.19, 0.49, 0.18)", "distance_to_the_next_valence_band_eV": 0.19}, "structure": {"cell": {"a": 7.896, "b": 7.829, "c": 7.877, "alpha": 68.87, "beta": 85.08, "gamma": 61.75}, "sites": [["C", "2i", 0.0065, 0.1409, 0.1137], ["C", "2i", 0.0079, 0.4027, 0.8353], ["C", "2i", 0.0485, 0.9924, 0.7367], ["C", "2i", 0.0819, 0.4283, 0.3284], ["C", "2i", 0.0989, 0.6886, 0.0512], ["C", "2i", 0.1945, 0.0774, 0.1539], ["C", "2i", 0.2131, 0.3235, 0.882], ["C", "2i", 0.2754, 0.3513, 0.3789], ["C", "2i", 0.2715, 0.9047, 0.3336], ["C", "2i", 0.2939, 0.6092, 0.1041], ["C", "2i", 0.3808, 0.4414, 0.2667], ["H", "2i", 0.0018, 0.6396, 0.5859], ["H", "2i", 0.3104, 0.9499, 0.4344], ["H", "2i", 0.3423, 0.2216, 0.507], ["H", "2i", 0.3756, 0.6798, 0.018], ["H", "2i", 0.3935, 0.7632, 0.3247], ["H", "2i", 0.5324, 0.3812, 0.3053], ["O", "2i", 0.1099, 0.8683, 0.3898], ["O", "2i", 0.2006, 0.9956, 0.715], ["O", "2i", 0.3005, 0.1567, 0.0506], ["O", "2i", 0.3171, 0.3861, 0.7922]], "relaxed_in": "r²SCAN+rVV10", "starting_structure": "a measured one from the Crystallography Open Database"}, "ground_state": {"method": "r²SCAN+rVV10", "program": "dft", "energy_above_hull_meV_per_atom": 239, "magnetic_order": "none"}, "notes_on_the_results": {"notes": ["The remaining notes are on the crystal's structure and ground state.", "Its volume ends 8% smaller than in the measured structure from which it began. The calculation leaves out thermal and zero-point expansion."], "on_the_method": {"known_error": "We have no test on crystals of molecules or on bands as narrow as its electrons' and holes', whose masses depend strongly on the functional, and whose real carriers often hop as small polarons."}}, "run_times": {"this_property": ["r²SCAN+rVV10 single point with band energies, 6 runs (42 atoms, 3×3×3 k-mesh): from 6 s (bands at 2 k-points) to 39 s (bands at 320 k-points) on 16 vCPUs (AMD EPYC), summing to 1.9 min.", "BoltzTraP2, band interpolation and Boltzmann transport (42 atoms, 5 bands, 348 irreducible k-points): 5 s on 4 vCPUs (Intel Xeon).", "Together these used 31 vCPU-minutes."]}}